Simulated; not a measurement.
{"formula": "PaH2Cl2", "space_group": "R-3m", "property": "one free layer's structure and bands, and the energy to peel it off the crystal", "method": {"name": "r²SCAN+rVV10", "program": "dft", "known_error": "Layers with moments or a Hubbard U are all but untested against measurement, and in our tests of r²SCAN+rVV10 on others its exfoliation energies lay within the wide scatter of measurements for three crystals and 35% under the one measurement for a fourth, and of gapless layers only graphene has been compared, whose work function it put 0.3 eV too low."}, "notes": ["The layer's values leave out spin–orbit coupling.", "The free layer keeps the order of spins that it has within the crystal, and no other was tried.", "Without a Hubbard U, r²SCAN can turn an insulating oxide or halide with moments into a metal, so the real layer may have a gap.", "With f moments and little or no gap, the free layer can settle with other f orbitals filled than the crystal has, which isn't checked directly, and which probably made an exfoliation energy about 75% too large in one test.", "The shortest contact between the crystal's layers is Cl–Cl.", "The layer was relaxed with about 14 Å of vacuum between its images, keeping its symmetry, and wasn't tested for distortions or unstable vibrations. Its cell is converged to about 0.3% by its stress, with any steps made between relaxations in fixed cells.", "The space group and the ground state are the bulk crystal's, as are the sizes of the errors in the later notes, though their warnings about the method hold for the layer too.", "The remaining notes are on the crystal's structure and ground state.", "Few compounds of Pa have been made, so a missing competing phase is likelier than usual.", "A partly filled 5f shell has several states in r²SCAN, and a calculation can end in one that is up to 0.1 eV per atom above the lowest, with another gap and another ranking of the magnetic orders. In our tests, r²SCAN's volumes for metals with moments on uranium, plutonium or americium ran from 6% too small to 15% too large.", "The ground state's moments on protactinium are the spins alone, without the orbital moments that spin–orbit coupling brings. The real moments on protactinium, and their order, may be quite different, and in many such metals they vanish.", "DFT can miss strong correlation in the 5f bands of protactinium, so the real states at the Fermi level may be quite different.", "Without a U, r²SCAN+rVV10 can turn an insulating oxide or halide with moments into a metal.", "r²SCAN+rVV10 can give a metal moments that are too large, or that the real one lacks, and can choose the wrong order."], "caution": "Some of these results are doubtful; see the notes after them.", "structure": {"free_layer": {"layer_group_in_its_standard_setting": "p-3m1", "cell": {"a": 3.686, "b": 3.686, "gamma": 120.0}, "columns": ["element", "x", "y", "height_Å", "moment_within_its_sphere_μB"], "atoms": [["Pa", 0.0, 0.0, 0.0, 0.68], ["H", 0.6667, 0.3333, -0.443, 0.02], ["H", 0.3333, 0.6667, 0.443, 0.02], ["Cl", 0.3333, 0.6667, -2.02, -0.01], ["Cl", 0.6667, 0.3333, 2.02, -0.01]], "relaxed_in": "r²SCAN+rVV10"}, "bulk_crystal": {"cell": {"a": 3.686, "c": 21.009}, "sites": [["Pa", "3a", 0, 0, 0], ["H", "6c", 0, 0, 0.3545], ["Cl", "6c", 0, 0, 0.2373]], "relaxed_in": "r²SCAN+rVV10", "starting_structure": "a calculated one from the Alexandria database"}}, "values": {"exfoliation_energy_meV_per_Å2": 14.8, "exfoliation_energy_meV_per_atom": 35, "exfoliation_energy_from_a_better_stacking_meV_per_Å2": 15.1, "layer_band_gap_eV": 0.0, "layer_band_overlap_eV": 0.19, "layer_gap_of_one_spin_eV": 3.37, "layer_work_function_eV": 4.69, "layer_magnetic_order": "ferromagnetic", "layer_net_moment_μB_per_formula_unit": 1.0, "layer_thickness_between_outermost_nuclei_Å": 4.04, "layer_strain_when_freed_percent": 0.0, "layer_spacing_in_the_crystal_Å": 7.0, "shortest_contact_between_layers_Å": 3.65}, "ground_state": {"method": "r²SCAN+rVV10", "program": "dft", "energy_above_hull_meV_per_atom": 0, "magnetic_order": "ferromagnetic", "kind_of_order_is_decided_in_this_method": false}, "notes_on_the_results": {"notes": ["By an estimate from runs of rigid layers, whose atoms were then relaxed, the crystal would gain 0.2 meV/Å² by sliding its layers to another stacking.", "The layer's bands overlap only slightly, and the method makes gaps too narrow, so the real layer may have one.", "The layer is a half-metal, whose Fermi level lies in the gap of one spin.", "The remaining notes are on the crystal's structure and ground state.", "The magnetic order is undecided, since the lowest states are too close to rank with confidence.", "Spin–orbit coupling takes the ground state's density of states at the Fermi level from 0.10 to 0.13 per eV per atom."]}, "run_times": {"this_property": ["r²SCAN+rVV10 single point, 4 runs (5 atoms, 2,250 k-points, spin-polarised): 10 to 27 s each on 16 vCPUs (AMD EPYC), summing to 77 s.", "r²SCAN+rVV10 single point, 2 runs (5 atoms, 225 k-points, spin-polarised, cell with vacuum): 12 s each on 4 vCPUs (AMD EPYC).", "r²SCAN+rVV10 relaxation in a fixed cell, 2 runs (5 atoms, spin-polarised): 11 s (225 k-points, cell with vacuum, 3 steps) and 13 s (2,250 k-points, 2 steps) on 16 vCPUs (AMD EPYC).", "r²SCAN+rVV10 single point with band energies, 2 runs (5 atoms, 225 k-points, spin-polarised, cell with vacuum): 9 s (bands at 115 k-points) and 15 s (bands at 437 k-points) on 16 vCPUs (AMD EPYC).", "r²SCAN+rVV10 single point with band energies, 2 runs (5 atoms, 225 k-points, spin-polarised, cell with vacuum): 14 s (bands at 18 k-points) and 16 s (bands at 26 k-points) on 4 vCPUs (AMD EPYC).", "Together these used 37 vCPU-minutes."]}}